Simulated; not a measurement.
{"property": "adsorption energy", "adsorbate": "HCl", "adsorbate_name": "hydrogen chloride", "adsorbate_formula": "HCl", "surface": "α-quartz SiO₂(10-10) with 7.6 vicinal silanols per nm²", "series": ["Adsorption of the hydrides of Si, P, S and Cl on α-quartz SiO₂(10-10) with 7.6 vicinal silanols per nm², changing the element", "Adsorption of the hydrogen halides on α-quartz SiO₂(10-10) with 7.6 vicinal silanols per nm², changing the halogen", "Adsorption of HCl on hydroxylated SiO₂, changing its form and face"], "definition": "The energy of the slab with one adsorbate, less those of the relaxed clean slab and the free adsorbate, so that a negative one means binding. It has no zero-point, thermal or spin–orbit term.", "method": "Plane-wave PAW DFT, with a dipole correction and Gaussian smearing of 0.01 eV, extrapolated to none. r²SCAN+rVV10 relaxed the slabs at a cutoff of 570 eV with the Γ point. rev-vdW-DF2, RPBE-D3, HSE06-D3 and ωB97M-V are self-consistent single points on those structures, at 510 eV (570 for ωB97M-V). D3 is the dftd3 library's, with zero damping for RPBE and Becke–Johnson damping for HSE06. The free adsorbate is in a box, at Γ. The DFT code's cutoffs are the middle of a smooth edge, and its single points have its search for lower electronic states. The slab's runs have no spin, and that with the adsorbate was tested for a magnetic state.", "slab": "The slab was cut from the bulk crystal, with six planes of Si. Its lowest layers are held at the bulk's places, and their cut bonds are capped with OH. Its top was annealed with the learned potential PET-MAD-S 1.6, and r²SCAN+rVV10 then chose among several forms. Its cell has 30 Si, 70 O and 20 H, and one adsorbate on one side, which is 0.76 per nm².", "search": "The learned potential PET-MAD with D3 proposed poses from 80 starts and 24 further moves. DFT took a few steps in 10 trials, and went on to relax 4. The search was for the whole molecule, and didn't look for its reactions, whose products may lie much lower. Starts were put in contact, so a barrier may lie between the gas and a structure here.", "known_errors": "Against 14 measured energies of small molecules on hydroxylated silica, r²SCAN+rVV10 failed our check. It missed them by 0.51 eV on average (95% of their mean), mostly binding too strongly, and changes between like cases by 0.30 eV (326%). The other methods' errors in the energies were 83% in rev-vdW-DF2, 78% in RPBE-D3, 101% in HSE06-D3 and 93% in ωB97M-V. All but one of those cases set a powder against the best site of a small patch of glass, which has deep hollows and strained Si. They leave out additions across a Si–O bond, by a rule made after the first results. On quartz, the one crystal, r²SCAN+rVV10's error was 5%. None of those adsorbates had Cl. In 76 adsorptions of molecules on silicon and, less often, its oxide and nitride, mostly weak ones, the mean differences from our values corrected to CCSD(T) were 8% (0.05 eV) for r²SCAN+rVV10, 10% for rev-vdW-DF2, 12% for ωB97M-V, 15% for RPBE-D3 and 17% for HSE06-D3. In 70 random cases, two searches that were at least as thorough as this one differed by over 0.05 eV in five (by up to 1.2 eV, or about 50%), and in a sixth only one of them found a minimum with the molecule whole. So a lower structure is missed in a few per cent or more. In 25 cases, 1.3 to 2 times the area moved the energy by 0.02 eV on average (1%), and 0.19 at most. In 27 cases on nine crystalline faces, a slab half as thick again moved it by 0.01 eV on average (1%) and 0.08 at most, but on rutile TiO₂(110) the thickness moved it by up to 0.3 eV (12%).", "adsorption_energy_eV": {"r²SCAN+rVV10": -0.4, "rev-vdW-DF2": -0.37, "RPBE-D3": -0.3, "HSE06-D3": -0.41, "ωB97M-V": -0.3}, "agreement": "The 5 functionals agree on the sign. They span 0.11 eV, or 27% of r²SCAN+rVV10's value.", "in_r²SCAN+rVV10": {"geometry": {"about": "A bond here is a distance within 0.4 Å of the sum of two covalent radii, or 0.3 Å with H.", "binding": "No atom of it is within bonding distance of the surface. It donates 1 hydrogen bond and accepts 1 hydrogen bond.", "hydrogen_bonds_ang": [{"adsorbate Cl–H···O": 1.63}, {"surface O–H···Cl": 2.11}], "height_of_its_lowest_Cl_over_the_outermost_O_ang": 2.18, "its_most_changed_bonds_free_and_adsorbed_ang": {"Cl–H": [[1.278, 1.334]]}, "largest_move_in_the_slab_but_for_H_ang": {"O": 0.36}, "shortest_distance_to_its_periodic_images_ang": 10.3}, "parts_of_the_energy_eV": {"straining_the_slab": 0.18, "straining_the_adsorbate": 0.05, "joining_the_two_in_those_shapes": -0.63}, "rVV10's_term_within_the_whole_eV": -0.1, "bader_charges_e": {"net_on_the_adsorbate's_atoms": -0.01, "at_its_closest_bonds_before_and_after": {"adsorbate H": [0.29, 0.43], "surface O (which had bonds to 1 H and 1 Si)": [-1.49, -1.47], "surface H (which had bonds to 1 O)": [0.64, 0.64], "adsorbate Cl": [-0.29, -0.44]}}, "dipole_of_the_free_adsorbate_debye": 1.12, "shift_of_the_vacuum_level_on_adsorption_eV": 0.14, "vibrations": {"about": "Harmonic and unscaled. The slab is fixed. Modes against the surface are rough, and those under 100 cm⁻¹ aren't listed.", "free_per_cm": [2974], "adsorbed_per_cm": [2239, 747, 640, 127, 110], "change_of_zero_point_energy_on_adsorption_eV": 0.06}, "structure": {"about": "In Å, from the slab's nearest atom, with z along the outward normal.", "cell_ang": [[11.121, 0.0, 0.0], [0.937, 11.766, 0.0], [0.0, 0.0, 26.0]], "adsorbate": ["Cl 1.91 0.95 2.04", "H 1.04 0.41 1.19"], "nearest_atoms_of_the_slab": ["O 0.00 0.00 0.00", "H -0.40 0.90 -0.12", "H 3.20 0.46 0.45", "Si 0.17 -0.90 -1.35", "O 3.65 0.08 -0.33", "O -0.83 2.48 -0.35", "O 1.19 -2.09 -1.01", "O 0.76 0.03 -2.54", "H -1.74 2.63 -0.06", "O 1.41 3.16 -1.56"]}}, "orbital_levels_from_the_vacuum_eV": {"about": "A thin slab's edges differ from a thick crystal's, and may be those of either face. An empty level within 1.2 eV of the vacuum is left out.", "r²SCAN+rVV10": {"clean_slab_over_the_whole_zone": {"highest_filled": -8.49, "lowest_empty": -2.05}, "free_adsorbate": {"highest_filled": -8.34}, "with_the_adsorbate_on_the_mesh": {"highest_filled": -8.46, "lowest_empty": -2.18, "shares_of_those_on_the_adsorbate": [0.92, 0.0]}}, "HSE06": {"clean_slab_over_the_whole_zone": {"highest_filled": -9.4, "lowest_empty": -1.85}, "free_adsorbate": {"highest_filled": -9.09}, "with_the_adsorbate_on_the_mesh": {"highest_filled": -9.17, "lowest_empty": -1.98, "shares_of_those_on_the_adsorbate": [0.95, 0.0]}}}, "runs_below": "They are those on the slab with its adsorbate, and any that ran out of memory. The references' had like inputs, and are left out with their warnings. The first steps were stopped after six on purpose, which the DFT code can call a failure.", "run_times": ["search for poses with the learned potential PET-MAD-S 1.6.0 and D3 (122 atoms): 682 s on 16 vCPUs (AMD EPYC).", "r²SCAN+rVV10 first steps from several poses in the DFT code, 3 runs (122 atoms): 134 to 161 s each on 8 vCPUs (AMD EPYC).", "r²SCAN+rVV10 relaxation, 4 runs (122 atoms): 63 to 98 s each on 8 vCPUs (AMD EPYC, Intel Xeon).", "r²SCAN+rVV10 forces at displaced structures, for vibrations, in the DFT code (122 atoms): 288 s on 8 vCPUs (AMD EPYC).", "r²SCAN+rVV10 single point, 2 runs (122 atoms): 62 to 96 s each on 8 vCPUs (AMD EPYC).", "rev-vdW-DF2 and RPBE single points (122 atoms): 21 s on 8 vCPUs (AMD EPYC).", "HSE06 single point (122 atoms): 12 s on one H200.", "ωB97M-V single point (122 atoms): 15 s on one H200."]}